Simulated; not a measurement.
{"formula": "ZnTe", "space_group": "F-43m", "property": "a dopant's or impurity's charge states, levels and formation energy", "of": {"defect": "Sn on Zn's site"}, "series": ["Guests on Zn's site in ZnTe (F-43m)", "Sn on Zn's site in different crystals"], "results": {"r²SCAN+rVV10": {"method": {"name": "r²SCAN+rVV10 supercell at one k-point, searched from several starting structures in PBEsol, corrected for its size, and set against HSE06's band edges, with the energies of the states that are stable or nearly so from a larger supercell of 128 atoms", "program": "VASP 6.6.1 for the supercells and the alignment of the band edges, and our DFT code for the host's permittivities, gap in HSE06 and competing phases, with our own scripts for the search, the relaxations and the size correction", "known_error": "As it's run here, against 16 measured levels of s and p elements on a site (12 in Si or Ge), this method was 0.09 eV off on average, or 7% of the gap (34% at worst), where guessing mid-gap is 31% off. That passed our mark. It gave no value for 2 more. The tests of the method as it's run here weren't blind: the calculation, and our rules for which values count, were refined after results on those cases had been seen, though nothing was fitted to them. Formation energies were checked only for 8 interstitial 3d metals in Si, and were 0.43 eV (16%) from measured ones on average, and mostly too low.", "formation_energies": "They are VASP's, all lowered by 0.02 eV, which is our DFT code's difference from it on single points at a charge of 0, each with its own elements. That is because VASP's PAW files here are lighter."}, "values": {"host_band_gap_in_HSE06_eV": 2.32, "stable_charges": [2, 1, 0, -2], "further_charges_may_be_stable": true, "transition_levels": [{"charges": "+2/+1", "above_valence_band_eV": 0.64, "below_conduction_band_eV": 1.69}, {"charges": "+1/0", "above_valence_band_eV": 1.05, "below_conduction_band_eV": 1.28}, {"charges": "0/-2", "above_valence_band_eV": 2.31, "below_conduction_band_eV": 0.01}], "formation_energy_with_fermi_level_at_valence_band_top_eV": {"+2": -0.17, "+1": 0.47, "0": 1.51, "-1": 3.92, "-2": 6.14, "-3": 9.12}, "formation_energy_with_fermi_level_in_mid_gap_eV": 1.51, "growth_for_these_energies": {"favours_the_defect": "most", "chemical_potentials_from_elements_at_0_K_eV": {"Sn": 0.0, "Zn": -0.51}, "in_equilibrium_with": ["solid SnTe from the Materials Project"]}, "unpaired_electrons": {"+2": 0, "+1": 1, "0": 0, "-2": 0}, "capture_of_a_carrier": {"charge_before": 1, "captures": "electron", "zero_phonon_line_eV": 1.28, "relaxation_energy_eV": 0.46, "mean_phonon_energy_meV": null, "huang_rhys_factor": null, "classical_barrier_to_nonradiative_capture_eV": null, "emission_peak_if_radiative_eV": 0.82, "emission_width_at_300_K_eV": 0.37}}, "bader_charges": {"method": "Bader's partition of r²SCAN+rVV10's density in our DFT code, on VASP's structures and spins, in units of e. They are usually much smaller than formal charges.", "by_the_cell's_charge": {"+2": {"guest": 0.83, "atom_that_it_replaces": 0.6, "nearest_neighbours": [{"element": "Te", "count": 4, "mean_charge": -0.47, "in_the_perfect_crystal": -0.6}]}, "+1": {"guest": 0.73, "atom_that_it_replaces": 0.6, "nearest_neighbours": [{"element": "Te", "count": 4, "mean_charge": -0.54, "in_the_perfect_crystal": -0.6}]}, "0": {"guest": 0.68, "atom_that_it_replaces": 0.6, "nearest_neighbours": [{"element": "Zn", "count": 3, "mean_charge": 0.59, "in_the_perfect_crystal": 0.6}, {"element": "Te", "count": 3, "mean_charge": -0.61, "in_the_perfect_crystal": -0.6}]}, "−2": {"guest": 0.35, "atom_that_it_replaces": 0.6, "nearest_neighbours": [{"element": "Zn", "count": 2, "mean_charge": 0.39, "in_the_perfect_crystal": 0.6}, {"element": "Te", "count": 2, "mean_charge": -0.62, "in_the_perfect_crystal": -0.6}]}}}, "second_code": {"method": "Our DFT code repeated the stable states in r²SCAN+rVV10 as single points on VASP's structures and spins, with its own PAW files and its own energies of the elements. It then searched each for a lower electronic state, with the spin free and the atoms held. The structures, the band edges, any change in a larger supercell and any hydrogen-like estimate are taken from the first calculation, so those aren't checked.", "levels_above_valence_band": {"(+2/+1)": {"VASP_eV": 0.64, "dft_eV": 0.66, "difference_as_percent_of_the_gap": 0.8}, "(+1/0)": {"VASP_eV": 1.05, "dft_eV": 1.05, "difference_as_percent_of_the_gap": 0.1}, "(0/−2)": {"VASP_eV": 2.31, "dft_eV": 2.32, "difference_as_percent_of_the_gap": 0.2}}, "formation_energy_from_the_elements_in_mid_gap": {"VASP_eV": 2.04, "dft_eV": 2.02, "difference_as_percent": -0.9}, "search_by_charge": {"+2": "It found no state more than 0.05 eV lower.", "+1": "It found no state more than 0.05 eV lower.", "0": "It found no state more than 0.05 eV lower.", "−2": "It found no state more than 0.05 eV lower."}}, "g0w0": {"method": "Our DFT code ran G₀W₀ from r²SCAN, without spin–orbit coupling, on the host's own cell, with a k-mesh of 4×4×4, and on the defect's closed shells, with the supercell's 54 sites and one k-point. A closed shell's quasiparticle gives the level with the atoms held, and our own code corrects that for the cell's size, taking its charge as a point. VASP's energy of the relaxation that follows is added where an electron leaves, and subtracted where one arrives. A level that takes several electrons at once is the mean of its steps. These levels weren't converged in the cell's size or checked against measurements, and a d or f level can depend strongly on the functional from which G₀W₀ starts.", "host's_gap_eV": 2.53, "levels": {"(+2/+1)": {"r²SCAN+rVV10's_level_as_percent_of_HSE06's_gap": 27, "G₀W₀'s_level_above_its_valence_band_eV": 0.78, "as_percent_of_its_gap": 31, "steps": [{"from_charge": 2, "to_charge": 1, "G₀W₀'s_level_with_the_atoms_held_eV": 1.06, "r²SCAN+rVV10's_relaxation_energy_eV": 0.25, "change_in_a_larger_supercell_eV": -0.03}]}, "(+1/0)": {"r²SCAN+rVV10's_level_as_percent_of_HSE06's_gap": 45, "G₀W₀'s_level_above_its_valence_band_eV": 1.08, "as_percent_of_its_gap": 43, "steps": [{"from_charge": 0, "to_charge": 1, "G₀W₀'s_level_with_the_atoms_held_eV": 0.1, "r²SCAN+rVV10's_relaxation_energy_eV": 0.9, "change_in_a_larger_supercell_eV": 0.09}]}, "(0/−2)": {"r²SCAN+rVV10's_level_as_percent_of_HSE06's_gap": 100, "G₀W₀'s_level_above_its_valence_band_eV": 2.55, "as_percent_of_its_gap": 101, "steps": [{"from_charge": 0, "to_charge": -1, "G₀W₀'s_level_with_the_atoms_held_eV": 2.96, "r²SCAN+rVV10's_relaxation_energy_eV": 0.23, "change_in_a_larger_supercell_eV": -0.06}, {"from_charge": -2, "to_charge": -1, "G₀W₀'s_level_with_the_atoms_held_eV": 1.69, "r²SCAN+rVV10's_relaxation_energy_eV": 0.44, "change_in_a_larger_supercell_eV": 0.31}]}}}}, "HSE06": {"method": {"name": "HSE06 supercell at one k-point, with the atoms relaxed from where r²SCAN+rVV10 left them after a search in PBEsol, and corrected for its size, with r²SCAN+rVV10's changes of energy in a larger supercell of 128 atoms", "program": "Our DFT code, after the semilocal runs in VASP 6.6.1, with our own scripts for the search, the relaxations and the size correction", "known_error": "As it's run here, against 18 measured levels of s and p elements on a site (13 in Si or Ge), this method was 0.08 eV off on average, or 9% of the gap (36% at worst), and mostly too high, where guessing mid-gap is 32% off. That passed our mark. The tests of the method as it's run here weren't blind: the calculation, and our rules for which values count, were refined after results on those cases had been seen, though nothing was fitted to them."}, "values": {"host_band_gap_eV": 2.32, "stable_charges": [2, 1, 0], "transition_levels": [{"charges": "+2/+1", "above_valence_band_eV": 0.73, "below_conduction_band_eV": 1.6}, {"charges": "+1/0", "above_valence_band_eV": 1.03, "below_conduction_band_eV": 1.3}], "capture_of_a_carrier": {"charge_before": 1, "captures": "electron", "zero_phonon_line_eV": 1.3, "relaxation_energy_eV": 0.51, "mean_phonon_energy_meV": null, "huang_rhys_factor": null, "classical_barrier_to_nonradiative_capture_eV": null, "emission_peak_if_radiative_eV": 0.78, "emission_width_at_300_K_eV": 0.39}}}, "DD-RSH-CAM": {"method": {"name": "DD-RSH-CAM supercell at one k-point, with the atoms relaxed from where r²SCAN+rVV10 left them after a search in PBEsol, and corrected for its size, with r²SCAN+rVV10's changes of energy in a larger supercell of 128 atoms", "program": "Our DFT code, after the semilocal runs in VASP 6.6.1, with our own scripts for the search, the relaxations and the size correction", "known_error": "As it's run here, against 16 measured levels of s and p elements on a site (13 in Si or Ge), this method was 0.10 eV off on average, or 10% of the gap (42% at worst), and mostly too high, where guessing mid-gap is 31% off. That passed our mark. It gave no value for 2 more. The tests of the method as it's run here weren't blind: the calculation, and our rules for which values count, were refined after results on those cases had been seen, though nothing was fitted to them."}, "values": {"host_band_gap_eV": 2.81, "stable_charges": [2, 1, 0, -2], "further_charges_may_be_stable": true, "transition_levels": [{"charges": "+2/+1", "above_valence_band_eV": 0.96, "below_conduction_band_eV": 1.85}, {"charges": "+1/0", "above_valence_band_eV": 1.13, "below_conduction_band_eV": 1.67}, {"charges": "0/-2", "above_valence_band_eV": 2.63, "below_conduction_band_eV": 0.17}], "capture_of_a_carrier": {"charge_before": 1, "captures": "electron", "zero_phonon_line_eV": 1.67, "relaxation_energy_eV": 0.65, "mean_phonon_energy_meV": null, "huang_rhys_factor": null, "classical_barrier_to_nonradiative_capture_eV": null, "emission_peak_if_radiative_eV": 1.02, "emission_width_at_300_K_eV": 0.44}}}}, "formation_energy_from_the_elements_in_mid_gap": {"about": "The guest comes from its element at 0 K, and any atom that it replaces returns to its own, so no compound limits their chemical potentials. The Fermi level is in the middle of HSE06's gap, and each method has its own lowest charge there. The elements have r²SCAN's structures and magnetic orders in each method, but for weak moments and moves worth under 0.05 eV, and any change that r²SCAN found in a larger supercell is added in each. Unless it's noted otherwise, the r²SCAN and rev-vdW-DF2 values are VASP's, shifted by our DFT code's difference from it on single points in r²SCAN. The HSE06 value comes from the same code and supercells as its levels, with no dispersion forces. The rev-vdW-DF2 value comes from single points in VASP on r²SCAN's structures and spins, at each charge within 0.5 eV of the lowest in r²SCAN. HSE06's and rev-vdW-DF2's formation energies haven't been checked against measurements.", "r²SCAN+rVV10": {"program": "VASP, shifted towards our DFT code", "charge": 0, "energy_eV": 2.02}, "HSE06": {"program": "our DFT code", "charge": 0, "energy_eV": 2.28, "by_charge_with_fermi_level_at_valence_band_top_eV": {"+2": 0.52, "+1": 1.25, "0": 2.28}}, "rev-vdW-DF2": {"program": "VASP, shifted towards our DFT code", "charge": 0, "energy_eV": 1.7}, "agreement": {"on_the_sign": "they agree", "spread_eV": 0.58, "spread_as_percent_of_the_mean_size": 29}}, "explaining_quantities": {"about": "These are for the first supercell, and the charges that came out stable, except those whose energy is only an estimate. Each functional relaxes from the last one's structure, and stops once it's predicted to gain under 8 meV more (16 in r²SCAN, after its first step), so distances may be a few hundredths of an Å off its own minimum, or still the last one's. One k-point can split bonds that should be equal, by as much as 6% for a soft centre in a narrow gap, and so a splitting of that size doesn't show a real distortion. A guest's move off its site may be false too. Orbitals are Kohn–Sham ones at the supercell's one k-point, which misses the band edges, and count from that functional's own valence-band top with no correction for the cell's charge, so they aren't transition levels. The nearest atoms needn't all be bonded.", "host_band_edges_on_r²SCAN+rVV10's_structure_with_the_mean_potentials_aligned": {"r²SCAN+rVV10": {"valence_band_top_eV": 0.0, "conduction_band_bottom_eV": 1.84}, "HSE06": {"valence_band_top_eV": -0.28, "conduction_band_bottom_eV": 2.05}}, "host_static_permittivity_in_r²SCAN_principal_values": [10.3, 10.3, 10.3], "r²SCAN+rVV10": {"moments_and_shares": "within VASP's atomic spheres", "nearest_atoms_of_the_replaced_atom_Å": {"Te": [2.63, 2.63, 2.64, 2.64]}, "by_charge": {"+2": {"no_atom_moved_in_this_functional": true, "nearest_atoms_Å": {"Te": [2.8, 2.8, 2.8, 2.8]}, "guest_off_its_site_Å": 0.06, "largest_move_of_a_host_atom_Å": 0.21, "the_cell's_moment_μB": 0, "highest_filled_orbital": {"eV": -0.17, "percent_on_the_guest": 0}, "lowest_empty_orbital": {"eV": 0.89, "percent_on_the_guest": 28}}, "+1": {"no_atom_moved_in_this_functional": true, "nearest_atoms_Å": {"Te": [2.88, 2.88, 2.89, 2.89]}, "guest_off_its_site_Å": 0.0, "largest_move_of_a_host_atom_Å": 0.26, "the_cell's_moment_μB": 1, "moment_on_the_guest_μB": 0.15, "highest_filled_orbital": {"eV": 0.69, "percent_on_the_guest": 26}, "lowest_empty_orbital": {"eV": 1.11, "percent_on_the_guest": 27}}, "0": {"no_atom_moved_in_this_functional": true, "nearest_atoms_Å": {"Te": [2.89, 2.9, 2.9, 3.56, 3.6, 3.61], "Zn": [3.19, 3.19, 3.23]}, "guest_off_its_site_Å": 1.76, "largest_move_of_a_host_atom_Å": 0.47, "the_cell's_moment_μB": 0, "highest_filled_orbital": {"eV": 0.01, "percent_on_the_guest": 26}, "lowest_empty_orbital": {"eV": 2.22, "percent_on_the_guest": 35}}, "-2": {"nearest_atoms_Å": {"Zn": [2.61, 2.64], "Te": [2.82, 3.17, 3.2, 3.2]}, "guest_off_its_site_Å": 1.15, "largest_move_of_a_host_atom_Å": 1.26, "the_cell's_moment_μB": 0, "highest_filled_orbital": {"eV": 0.9, "percent_on_the_guest": 23}, "lowest_empty_orbital": {"eV": 2.1, "percent_on_the_guest": 37}}}}, "HSE06": {"moments_and_shares": "Hirshfeld's and Voronoi's, in our DFT code", "nearest_atoms_of_the_replaced_atom_Å": {"Te": [2.63, 2.63, 2.64, 2.64]}, "by_charge": {"+2": {"nearest_atoms_Å": {"Te": [2.77, 2.77, 2.77, 2.77]}, "guest_off_its_site_Å": 0.05, "largest_move_of_a_host_atom_Å": 0.18, "the_cell's_moment_μB": 0, "highest_filled_orbital": {"eV": -0.21, "percent_on_the_guest": 0}, "lowest_empty_orbital": {"eV": 1.48, "percent_on_the_guest": 20}}, "+1": {"nearest_atoms_Å": {"Te": [2.86, 2.86, 2.87, 2.87]}, "guest_off_its_site_Å": 0.02, "largest_move_of_a_host_atom_Å": 0.24, "the_cell's_moment_μB": 1, "moment_on_the_guest_μB": 0.17, "highest_filled_orbital": {"eV": 0.88, "percent_on_the_guest": 19}, "lowest_empty_orbital": {"eV": 1.59, "percent_on_the_guest": 20}}, "0": {"nearest_atoms_Å": {"Te": [2.86, 2.87, 2.87], "Zn": [3.21, 3.21, 3.24]}, "guest_off_its_site_Å": 1.74, "largest_move_of_a_host_atom_Å": 0.48, "the_cell's_moment_μB": 0, "highest_filled_orbital": {"eV": 0.12, "percent_on_the_guest": 22}, "lowest_empty_orbital": {"eV": 2.7, "percent_on_the_guest": 30}}}}, "DD-RSH-CAM": {"moments_and_shares": "Hirshfeld's and Voronoi's, in our DFT code", "nearest_atoms_of_the_replaced_atom_Å": {"Te": [2.63, 2.63, 2.64, 2.64]}, "by_charge": {"+2": {"nearest_atoms_Å": {"Te": [2.77, 2.77, 2.77, 2.77]}, "guest_off_its_site_Å": 0.06, "largest_move_of_a_host_atom_Å": 0.18, "the_cell's_moment_μB": 0, "highest_filled_orbital": {"eV": -0.21, "percent_on_the_guest": 0}, "lowest_empty_orbital": {"eV": 1.77, "percent_on_the_guest": 20}}, "+1": {"nearest_atoms_Å": {"Te": [2.85, 2.85, 2.86, 2.86]}, "guest_off_its_site_Å": 0.02, "largest_move_of_a_host_atom_Å": 0.24, "the_cell's_moment_μB": 1, "moment_on_the_guest_μB": 0.18, "highest_filled_orbital": {"eV": 1.0, "percent_on_the_guest": 20}, "lowest_empty_orbital": {"eV": 1.93, "percent_on_the_guest": 20}}, "0": {"nearest_atoms_Å": {"Te": [2.87, 2.88, 2.88, 3.55, 3.58], "Zn": [3.22, 3.22, 3.24]}, "guest_off_its_site_Å": 1.76, "largest_move_of_a_host_atom_Å": 0.56, "the_cell's_moment_μB": 0, "highest_filled_orbital": {"eV": 0.21, "percent_on_the_guest": 22}, "lowest_empty_orbital": {"eV": 3.03, "percent_on_the_guest": 31}}, "-2": {"nearest_atoms_Å": {"Zn": [2.65, 2.66], "Te": [2.81, 3.15, 3.17, 3.22]}, "guest_off_its_site_Å": 1.18, "largest_move_of_a_host_atom_Å": 1.29, "the_cell's_moment_μB": 0, "highest_filled_orbital": {"eV": 1.18, "percent_on_the_guest": 20}, "lowest_empty_orbital": {"eV": 2.93, "percent_on_the_guest": 31}}}}}, "structure": {"host": {"relaxed_in": "r²SCAN+rVV10", "relaxed_by": "our DFT code", "cell": {"a": 6.081}, "sites": [["Zn", "4a", 0, 0, 0], ["Te", "4c", 0.25, 0.25, 0.25]], "starting_structure": "a measured one from the Crystallography Open Database"}, "defect_in_r²SCAN+rVV10": {"supercell_vectors_Å": [[9.122, 0.0, -9.122], [0.0, 9.122, -9.122], [9.122, 9.122, 0.0]], "the_16_nearest_atoms_from_the_guest_by_charge_Å": {"+2": [["Te", 1.58, -1.67, -1.6], ["Te", -1.6, -1.67, 1.58], ["Te", 1.64, 1.57, 1.64], ["Te", -1.65, 1.55, -1.65], ["Zn", 3.1, 3.05, -0.07], ["Zn", -3.11, 3.05, 0.06], ["Zn", 0.06, 3.05, -3.11], ["Zn", -0.08, 3.05, 3.11], ["Zn", -3.1, 0.01, 3.08], ["Zn", 3.08, 0.01, -3.1], ["Zn", 3.1, -0.14, 3.11], ["Zn", 3.08, -3.14, 0.07], ["Zn", -3.11, -0.15, -3.11], ["Zn", 0.07, -3.15, 3.08], ["Zn", -3.09, -3.15, -0.09], ["Zn", -0.09, -3.15, -3.09]], "+1": [["Te", 1.66, 1.66, 1.67], ["Te", -1.66, 1.67, -1.66], ["Te", -1.67, -1.66, 1.68], ["Te", 1.68, -1.66, -1.67], ["Zn", -3.08, -0.06, -3.08], ["Zn", -0.04, -3.08, -3.07], ["Zn", -3.08, -3.08, -0.04], ["Zn", 0.04, -3.09, 3.08], ["Zn", 3.08, -3.09, 0.04], ["Zn", 3.09, -0.06, 3.09], ["Zn", 0.05, 3.09, -3.1], ["Zn", -3.1, 3.09, 0.05], ["Zn", 3.1, 3.09, -0.05], ["Zn", -0.05, 3.09, 3.1], ["Zn", 3.1, 0.04, -3.1], ["Zn", -3.1, 0.04, 3.1]], "0": [["Te", -0.63, 2.75, -0.64], ["Te", -0.69, -0.62, 2.74], ["Te", 2.75, -0.61, -0.69], ["Zn", 1.1, -2.09, -2.15], ["Zn", -2.15, -2.1, 1.08], ["Zn", -2.13, 1.14, -2.14], ["Te", -0.49, -3.49, -0.5], ["Te", -3.54, -0.46, -0.51], ["Te", -0.49, -0.46, -3.55], ["Te", 2.25, 2.31, 2.24], ["Zn", 1.04, -2.04, 4.1], ["Zn", 4.11, -2.03, 1.03], ["Zn", -2.08, 4.15, 1.06], ["Zn", 1.07, 4.15, -2.08], ["Zn", -2.09, 1.1, 4.14], ["Zn", 4.15, 1.1, -2.09]], "-2": [["Zn", 0.53, -1.16, 2.28], ["Zn", -2.3, -1.23, -0.41], ["Te", 1.99, -0.55, -1.92], ["Te", -1.25, 2.49, -1.5], ["Te", -2.1, -1.01, 2.19], ["Te", 1.56, 2.48, 1.29], ["Zn", 0.26, -2.01, -3.27], ["Zn", 3.34, -2.01, -0.2], ["Te", -1.29, -3.4, -1.65], ["Te", 1.72, -3.39, 1.36], ["Zn", -2.83, 1.19, -3.13], ["Zn", -2.98, 1.22, 3.04], ["Zn", 3.2, 1.19, 2.89], ["Te", -4.4, -0.37, -1.68], ["Zn", 3.28, 1.28, -3.21], ["Te", 1.74, -0.38, 4.45]]}}}, "notes": {"on all the methods": ["Charges from +2 to −4 were calculated, in a supercell of 54 atoms whose images lie 12.9 Å apart. There, at one mean-value k-point, away from Γ, VASP relaxed 88 defect structures with PBEsol, and then, with r²SCAN+rVV10, the best at each charge that the defect held. A relaxation stops, often at its first step in the second functional, once it is predicted to gain under 4 meV more in the first or 8 meV in the second (16 after its first step), and that gain is counted. One that runs out of steps may have up to 50 meV left. The size correction (after Kumagai and Oba) uses a static permittivity of 10.3. Of the structures in PBEsol, 44 began from random distortions, at charges of +2, +1, 0, −1 and −2. Where PBEsol left other forms near the best there, the lowest few were relaxed in r²SCAN+rVV10 too. Last, 13 in PBEsol began from the best structure of a nearby charge. That stage found no clearly lower state that is counted. Since the first supercell's size can decide between close structures, three more of them, at charges of 0 and −2, were relaxed in r²SCAN+rVV10 in a larger one too. No clearly lower state came of that.", "Only the nearest neighbours are listed, so longer bonds may be left out.", "Every value leaves out spin–orbit coupling, which in r²SCAN+rVV10 narrows the host's gap by 0.27 eV (15%).", "The host was relaxed with its symmetry kept. On a coarser k-mesh that both codes took, VASP's gap with the supercell's PAW files differs from our DFT code's in HSE06 by −0.140 eV (−6.0%), and in DD-RSH-CAM by −0.109 eV (−3.9%). The conduction-band bottom is set by our DFT code's gap, so depths below it from VASP's cells would change by as much against VASP's own.", "DD-RSH-CAM's share of exact exchange comes from the electronic permittivity in r²SCAN, and wasn't made self-consistent. Fitted to the screening in the random-phase approximation on r²SCAN's bands, its inverse range is 1.19 Å⁻¹.", "The search can still miss a lower structure. In 91 settled defects of a random sample, twelve further random starting structures at each charge that they held lowered the least energy at some Fermi level by over 0.1 eV in 11, in r²SCAN's first supercell. The median of those falls was 0.4 eV (17% of the gap), and the largest 1.9 eV. Counting unstable charges too, 27 of 424 states fell by over 0.1 eV. This record's values include no such further random structures.", "To scale any error here, 0.1 eV is 4.3% of this crystal's gap in HSE06. The tests and other runs of ours that the methods' notes cite mostly used earlier builds of the programs."], "on r²SCAN+rVV10": ["Aligned by the mean electrostatic potential, HSE06's valence-band top lies 0.28 eV below r²SCAN+rVV10's, and its conduction-band bottom 0.21 eV above r²SCAN+rVV10's, whose gap is 1.84 eV with the supercell's settings. Unless it is said below, a deep level stays put while those edges move, so its depth changes by that edge's shift.", "With r²SCAN+rVV10, VASP also relaxed the states that are stable or nearly so in a larger supercell, of 128 atoms whose images lie 17.2 Å apart, and corrected them likewise. That changed their energies by 0.00 eV at +2, −0.03 eV at +1, +0.06 eV at 0, 0.00 eV at −1 and +0.31 eV at −2. The results include those changes, while the structures and the relaxation that follows a capture are the first cell's. Any other charge takes the change of the nearest one that was repeated. Counting from the valence-band top, the first cell alone gave (+2/+1) at 0.67 eV; (+1/0) at 0.96 eV; (0/−2) at 2.19 eV. A still larger cell might move (0/−2) by up to as much again, either way.", "The level (0/−2) takes more than one electron at once, but there the charge −1 lies 0.09 eV higher, so near that a negative U isn't shown.", "At a charge of +2, it has 4 Te at 2.80 Å, where Zn had 4 Te at 2.63 Å. At a charge of +1, with one unpaired electron and 89% of the atoms' spin on one Sn and four Te, it has 4 Te at 2.88 Å, where Zn had 4 Te at 2.63 Å. At a charge of 0, it has 3 Te at 2.90 Å and 3 Zn at 3.19 to 3.23 Å, where Zn had 4 Te at 2.63 Å (of which 1 Te is now 3.93 Å away), and lies 1.8 Å off the site. At a charge of −2, it has 2 Zn at 2.62 Å and 2 Te at 2.82 to 3.17 Å, where Zn had 4 Te at 2.63 Å (of which 2 Te are now 3.20 Å away), and lies 1.1 Å off the site, and one Te atom has moved 1.3 Å away from the defect's site.", "At a charge of +1 the defect can capture an electron from the conduction-band bottom, which frees 1.28 eV. The atoms then rearrange, by 21.2 amu^½ Å in mass-weighted distance, and give 0.46 eV to phonons, so the emission peaks at 0.82 eV. Of that relaxation, 0.05 eV is the correction for the cell's size, mostly for the ions' polarisation beyond it. The motion and its forces are only those within the cell. An atom moves by 1.5 Å or more, even to the nearest copy of the final structure. Any error in HSE06's gap passes into these energies. The two charges' structures weren't found in matching places and orientations, and copies that are alike in the crystal can differ in energy in this supercell at its one k-point. So the final state was relaxed again from its copy nearest the initial structure, and ended 0.11 eV higher. The relaxation above is to the state as first found, and is unsure by at least that difference, which is 25% of it. One pair of parabolas doesn't describe so long a move, so the phonons' energy, the Huang–Rhys factor and the barrier can't be trusted. In our tests of an earlier version of this method in GaN, emission peaks were 0.15 to 0.9 eV too low, or 4 to 26% of its gap.", "At a charge of −4 at least one starting structure didn't settle, or moved atoms too far out for this cell, and is left out. That near the conduction-band bottom, and at so high a charge, (0/−2) may not lie in the gap at all, given the error of the correction for the cell's size.", "With the Fermi level less than 0.09 eV above the valence-band top its energy is below zero, so it would form until it had pushed the Fermi level back.", "At a charge of −3 and −4, where it isn't stable, the last carriers may be the band's own, which only so small a cell holds near the defect. The level (0/−2) lies inside r²SCAN's own conduction band, and would leave the gap if it moved with that edge to HSE06's.", "The chemical potentials rest on energies at 0 K in r²SCAN+rVV10, by our DFT code, of the elements, the host and any competing phases, each relaxed within its symmetry and searched for lower magnetic states in small cells. Those phases were picked from lists of known and predicted crystals by earlier calculations and learned potentials' estimates, so one may have been missed. Unmeasured cells that seem to be only the host with a little of the guest weren't counted.", "The formation energy depends only on the difference between the two chemical potentials, and other pairs may give the same."], "on HSE06": ["Our DFT code then relaxed the perfect cell and seven of the defect's structures in HSE06, on the same lattice but without dispersion forces. The perfect cell's atoms hardly moved. The valence-band top is the perfect cell's highest level, moved by HSE06's step from its k-point to the true top, and the gap of 2.3 eV is HSE06's by our DFT code.", "At each structure's end our DFT code searched for a lower electronic state, with the net spin free. The atoms were held in that search, so it can miss a state that is lower only once they have moved. For the states that count it found none more than 0.03 eV lower.", "With r²SCAN+rVV10, VASP also relaxed the states that are stable or nearly so in a larger supercell, of 128 atoms whose images lie 17.2 Å apart, and corrected them likewise. That changed their energies by 0.00 eV at +2, −0.03 eV at +1, +0.06 eV at 0, 0.00 eV at −1 and +0.31 eV at −2. HSE06 wasn't run in that cell, and its energies at those charges are given the same changes. A still larger cell might move a level by up to as much again, either way. Any other charge takes the change of the nearest one that was repeated.", "As the Fermi level rises through the gap, the defect's charge goes from +2 to +1, then 0. (+2/+1) lies 0.73 eV above the valence-band top and 1.60 eV below the conduction-band bottom. (+1/0) lies 1.03 eV above the valence-band top and 1.30 eV below the conduction-band bottom. No negative state was found to be stable in the gap (though the crossing (0/−2) lies only 0.07 eV inside the conduction band).", "Counting from the valence-band top, the study from r²SCAN+rVV10's energies, in the same gap, has (+2/+1) at 0.64 eV; (+1/0) at 1.05 eV; (0/−2) at 2.31 eV.", "At a charge of +2, it has 4 Te at 2.77 Å, where Zn had 4 Te at 2.63 Å. At a charge of +1, with one unpaired electron and 80% of the atoms' spin on four Te and one Sn, it has 4 Te at 2.86 Å, where Zn had 4 Te at 2.63 Å. At a charge of 0, it has 3 Te at 2.86 Å and 3 Zn at 3.21 to 3.24 Å, where Zn had 4 Te at 2.63 Å (of which 1 Te is now 3.89 Å away), and lies 1.7 Å off the site.", "At a charge of −2 it can rearrange, but the best such structure that was found misses being stable by 0.13 eV where it comes nearest: it has 2 Zn at 2.64 Å and 3 Te at 2.82 to 3.19 Å, where Zn had 4 Te at 2.63 Å (of which 1 Te is now 3.22 Å away), and lies 1.2 Å off the site, and one Te atom has moved 1.3 Å away from the defect's site.", "The defect's own relaxation in HSE06 gained 0.02 eV at +2, 0.01 eV at +1, 0.01 eV at 0, 0.01 eV at −1, 0.01 eV at −2, 0.01 eV at −3 and 0.03 eV at −4.", "At a charge of +1 the defect can capture an electron from the conduction-band bottom, which frees 1.30 eV. The atoms then rearrange, by 20.8 amu^½ Å in mass-weighted distance, and give 0.51 eV to phonons, so the emission peaks at 0.78 eV. Of that relaxation, 0.05 eV is the correction for the cell's size, mostly for the ions' polarisation beyond it. The motion and its forces are only those within the cell. An atom moves by 1.5 Å or more, even to the nearest copy of the final structure. Any error in HSE06's gap passes into these energies. One pair of parabolas doesn't describe so long a move, so the phonons' energy, the Huang–Rhys factor and the barrier can't be trusted. This hybrid's light, as it's calculated here, wasn't checked against measurement.", "At a charge of −4 at least one starting structure didn't settle, or moved atoms too far out for this cell, and is left out."], "on DD-RSH-CAM": ["Our DFT code then relaxed the perfect cell and seven of the defect's structures in DD-RSH-CAM, on the same lattice but without dispersion forces. The perfect cell's atoms hardly moved. The valence-band top is the perfect cell's highest level, moved by DD-RSH-CAM's step from its k-point to the true top, and the gap of 2.8 eV is DD-RSH-CAM's by our DFT code. DD-RSH-CAM's share of exact exchange falls from 100% at short range to 13% at long range, which is the inverse of the crystal's electronic permittivity, and is half way between at 0.4 Å.", "At each structure's end our DFT code searched for a lower electronic state, with the net spin free. The atoms were held in that search, so it can miss a state that is lower only once they have moved. For the states that count it found none more than 0.03 eV lower.", "With r²SCAN+rVV10, VASP also relaxed the states that are stable or nearly so in a larger supercell, of 128 atoms whose images lie 17.2 Å apart, and corrected them likewise. That changed their energies by 0.00 eV at +2, −0.03 eV at +1, +0.06 eV at 0, 0.00 eV at −1 and +0.31 eV at −2. DD-RSH-CAM wasn't run in that cell, and its energies at those charges are given the same changes. A still larger cell might move a level by up to as much again, either way. Any other charge takes the change of the nearest one that was repeated.", "As the Fermi level rises through the gap, the defect's charge goes from +2 to +1, then 0, then −2. (+2/+1) lies 0.96 eV above the valence-band top and 1.85 eV below the conduction-band bottom. (+1/0) lies 1.13 eV above the valence-band top and 1.67 eV below the conduction-band bottom. (0/−2) lies 2.63 eV above the valence-band top and 0.17 eV below the conduction-band bottom. It takes more than one electron at once, but there the charge −1 lies 0.08 eV higher, so near that a negative U isn't shown.", "Counting from the valence-band top, the study from r²SCAN+rVV10's energies, in HSE06's gap of 2.3 eV, has (+2/+1) at 0.64 eV; (+1/0) at 1.05 eV; (0/−2) at 2.31 eV. That puts (+2/+1) 1.69 eV, (+1/0) 1.28 eV and (0/−2) 0.01 eV below HSE06's conduction-band bottom.", "At a charge of +2, it has 4 Te at 2.77 Å, where Zn had 4 Te at 2.63 Å. At a charge of +1, with one unpaired electron and 80% of the atoms' spin on one Sn and four Te, it has 4 Te at 2.85 Å, where Zn had 4 Te at 2.63 Å. At a charge of 0, it has 3 Te at 2.88 Å and 3 Zn at 3.23 Å, where Zn had 4 Te at 2.63 Å (of which 1 Te is now 3.83 Å away), and lies 1.8 Å off the site. At a charge of −2, it has 2 Zn at 2.66 Å and 4 Te at 2.81 to 3.22 Å, where Zn had 4 Te at 2.63 Å, and lies 1.2 Å off the site, and one Te atom has moved 1.3 Å away from the defect's site.", "At a charge of −4 it can rearrange, but the best such structure that was found misses being stable by 0.80 eV where it comes nearest: it has 4 Zn at 2.64 to 2.80 Å and 2 Te at 3.06 to 3.11 Å, where Zn had 4 Te at 2.63 Å (of which 2 Te are now 3.31 to 3.43 Å away), and lies 1.4 Å off the site, and one Te atom has moved 1.8 Å away from the defect's site, and two Te have formed a bond of 3.01 Å.", "The defect's own relaxation in DD-RSH-CAM gained 0.03 eV at +2, 0.02 eV at +1, 0.03 eV at 0, 0.04 eV at −1, 0.05 eV at −2, 0.06 eV at −3 and 0.23 eV at −4.", "At a charge of +1 the defect can capture an electron from the conduction-band bottom, which frees 1.67 eV. The atoms then rearrange, by 21.5 amu^½ Å in mass-weighted distance, and give 0.65 eV to phonons, so the emission peaks at 1.02 eV. Of that relaxation, 0.05 eV is the correction for the cell's size, mostly for the ions' polarisation beyond it. The motion and its forces are only those within the cell. An atom moves by 1.5 Å or more, even to the nearest copy of the final structure. Any error in DD-RSH-CAM's gap passes into these energies. One pair of parabolas doesn't describe so long a move, so the phonons' energy, the Huang–Rhys factor and the barrier can't be trusted. This hybrid's light, as it's calculated here, wasn't checked against measurement.", "At a charge of −4 at least one starting structure didn't settle, or moved atoms too far out for this cell, and is left out. That near the conduction-band bottom, and at so high a charge, (0/−2) may not lie in the gap at all, given the error of the correction for the cell's size.", "The charge +1 is stable by only 0.08 eV, which is within this method's error, so it may not be stable at all."]}, "run_times": ["HSE06 single point, with a search for lower states, in our DFT code, 2 runs (54 atoms): 88 to 269 s each on 8 vCPUs (AMD EPYC).", "HSE06 relaxation, with a search for lower states, in our DFT code, 8 runs (54 atoms): 138 to 700 s each on 8 vCPUs (AMD EPYC, Intel Xeon).", "HSE06 band edges of the host in our DFT code (2 atoms): 6 s on 16 vCPUs (AMD EPYC).", "DD-RSH-CAM single point, with a search for lower states, in our DFT code, 2 runs (54 atoms): 128 to 371 s each on 8 vCPUs (AMD EPYC).", "DD-RSH-CAM relaxation, with a search for lower states, in our DFT code, 9 runs (54 atoms): 108 to 2,071 s each on 8 vCPUs (AMD EPYC, Intel Xeon).", "DD-RSH-CAM band edges of the host in our DFT code (2 atoms): 7 s on 16 vCPUs (AMD EPYC).", "HSE06 single point of a reference in our DFT code, 2 runs (2 atoms): 12 to 15 s each on 8 vCPUs (AMD EPYC).", "r²SCAN+rVV10 single point, with a search for lower states, in our DFT code, 5 runs (54 atoms): 56 to 339 s each on 8 vCPUs (AMD EPYC, Intel Xeon).", "r²SCAN+rVV10 single point of a reference in our DFT code, 2 runs (2 atoms): 6 to 7 s each on 8 vCPUs (AMD EPYC, Intel Xeon).", "G₀W₀ of the host in our DFT code (2 atoms): 7 s on 16 vCPUs (AMD EPYC).", "G₀W₀ of a doped supercell in our DFT code, 3 runs (54 atoms): 101 to 390 s each on 16 vCPUs (AMD EPYC, Intel Xeon)."]}